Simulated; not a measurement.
{"formula": "K2NaInSb2", "space_group": "Cmce", "property": "Mössbauer parameters", "of": {"nucleus": "121Sb"}, "method": {"name": "r²SCAN+rVV10", "program": "dft", "known_error": "In our tests its isomer shifts missed 16 measured ones by 0.5 mm/s on average, and its quadrupole couplings missed 83 measured ones of various elements, three of them Sb's, by 10% in the median."}, "notes": ["The parameters are for atoms at rest. Velocities are for the γ ray of 37.13 keV. The coupling is eQVzz, for the ground level's tabulated quadrupole moment Q of −543 mb (Stone, IAEA, INDC(NDS)-0833, 2021). A site's number counts its element's sites in the structure's order.", "The isomer shift is against InSb, from the density at the nucleus by a straight line that is fitted to the measured shifts of 16 sites. In our tests that line put InSb itself at +0.47 mm/s, and not at zero. How well it ranks similar crystals hasn't been tested.", "Spin–orbit coupling is left out, which can move the gradients at and beside In and Sb. In our tests it moved some heavy elements' by next to nothing, and Bi's in Bi₂Se₃ by over half.", "The remaining notes are on the crystal's structure and ground state.", "Without spin–orbit coupling, a narrow gap in r²SCAN+rVV10 of a compound of Sb, Te, Hg or Tl can be too wide as well as too narrow.", "With spin–orbit coupling a gap in r²SCAN+rVV10 is usually too narrow, so it needn't be nearer the real one than the gap without."], "caution": "The crystal's structure or ground state is in some doubt; see the notes after the results.", "values": {"sites": {"Sb1": {"isomer_shift_mm_per_s": 0.38, "quadrupole_coupling_mm_per_s": 11.65, "Vzz_1e21_V_per_m2": -26.6, "asymmetry": 0.48, "Vzz_axis": "at 89° to its shortest bond (to In)"}, "Sb2": {"isomer_shift_mm_per_s": 0.53, "quadrupole_coupling_mm_per_s": 10.23, "Vzz_1e21_V_per_m2": -23.3, "asymmetry": 0.35, "Vzz_axis": "at 88° to its shortest bond (to In)"}}, "mean_isomer_shift_mm_per_s": 0.46}, "structure": {"cell": {"a": 13.997, "b": 16.33, "c": 6.987}, "sites": [["K", "8e", 0.25, 0.1728, 0.25], ["K", "8f", 0, 0.173, 0.7201], ["Na", "8d", 0.3815, 0, 0], ["In", "8d", 0.1326, 0, 0], ["Sb", "8e", 0.25, 0.3941, 0.25], ["Sb", "8f", 0, 0.1058, 0.2059]], "relaxed_in": "r²SCAN+rVV10", "starting_structure": "a calculated one from the Materials Project"}, "ground_state": {"method": "r²SCAN+rVV10", "program": "dft", "energy_above_hull_meV_per_atom": 0, "magnetic_order": "none"}, "notes_on_the_results": {"notes": ["By Löwdin's projections, Sb1's valence shell holds 1.65 s and 4.19 p electrons, of which the p orbital along the axis of Vzz holds 1.66 electrons, and the two across it 1.27 each on average; Sb2's valence shell holds 1.64 s and 4.20 p electrons, of which the p orbital along the axis of Vzz holds 1.64 electrons, and the two across it 1.28 each on average. These counts move charge from anions to cations, so they compare only between sites with like neighbours, and to about 0.03 electron. In our tests such counts followed large changes of a gradient, but not always those of about 10%. In a few test crystals an s electron was worth about −19 mm/s of shift, and a p electron +1.", "The remaining notes are on the crystal's structure and ground state.", "The ground state's band edges weren't searched for again with spin–orbit coupling, so its gap with that may be too wide."]}, "run_times": {"this_property": ["r²SCAN+rVV10 single point with electric field gradients (24 atoms, 54 k-points): 18 s on 16 vCPUs (AMD EPYC).", "r²SCAN+rVV10 single point (24 atoms, 54 k-points): 26 s on 16 vCPUs (AMD EPYC).", "Together these used 12 vCPU-minutes."]}}